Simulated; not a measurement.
{"formula": "MnAl3", "space_group": "I4/mmm", "property": "orbital make-up of the electronic states", "method": {"name": "r²SCAN, with Löwdin's projections of the states", "program": "our DFT code", "known_error": "In our tests on 61 crystals, our DFT code and VASP agreed within 0.05 eV on a centre and 1 point on a share nine times in ten, but another choice of orbitals often changes a share by 10 to 60% of itself, and typically moves a centre by 0.1 eV, or by 0.3 for an early metal's d and 0.7 for a metal's p."}, "notes": ["Our DFT code projects the states on free atoms' orbitals, made orthogonal by Löwdin's method, and our own script averages over energy, so counts and shares are approximate.", "A shell's centre is the mean energy of the middle 80% of its filled states, over all its element's atoms, and its marks are the means around their 10% and 90% points. Its count includes its share of the bonds, so a formally empty shell has one too.", "Energies are from the Fermi level, and states are counted down to −12 eV, or −17 for Al 3p. A shell may have gaps between its marks, so its centre is a mean and needn't be a level. Weight in a distant band can pull a mark far out, and the centre too.", "Densities of states are of both spins, and are converged to about 5%, except beside narrow peaks and in dips. Those at the Fermi level are averaged over about 0.1 eV, so beside a steep edge they take in its tail.", "The rest of the states lies in shells that aren't named, such as most elements' outer s, or in no orbital, as between the atoms. Most metals' empty p shells aren't projected on, so their neighbours' counts and shares take in part of that weight.", "The remaining notes are on the crystal's structure and ground state.", "r²SCAN can give a metal moments that are too large, or that the real one lacks, and can choose the wrong order."], "values": {"filled_shells": {"Mn 3d": {"electrons_per_atom": 5.9, "centre_eV": -2.87, "lower_mark_eV": -4.7, "upper_mark_eV": -1.1}, "Al 3p": {"electrons_per_atom": 2.3, "centre_eV": -4.74, "lower_mark_eV": -9.1, "upper_mark_eV": -1.5}}, "states_at_the_fermi_level_per_eV_per_atom": 0.4, "mean_states_per_eV_per_atom_in_ranges_from_the_fermi_level": {"−1.5 to 0 eV": 0.3, "−0.3 to 0 eV": 0.34, "0 to 0.3 eV": 0.47, "0 to 1.5 eV": 0.67}, "shares_at_the_fermi_level_percent": {"Mn 3d": 43, "Al 3p": 32, "the rest": 25}, "states_at_the_fermi_level_per_eV_per_atom_of_its_element": {"Mn 3d": 0.68, "Al 3p": 0.17}}, "structure": {"cell": {"a": 3.827, "c": 7.852}, "sites": [["Mn", "2a", 0, 0, 0], ["Al", "2b", 0, 0, 0.5], ["Al", "4d", 0, 0.5, 0.25]], "relaxed_in": "r²SCAN", "starting_structure": "a calculated one from the Open Quantum Materials Database"}, "ground_state": {"method": "r²SCAN", "program": "our DFT code", "energy_above_hull_meV_per_atom": 4, "magnetic_order": "antiferromagnetic"}, "notes_on_the_results": {"notes": ["Within 1.5 eV of the Fermi level the density of states, per eV and atom and averaged over about 0.1 eV, is highest (0.80) at +1.35 eV. Within 1.5 eV of the Fermi level it is lowest (0.16) at −0.60 eV."]}, "run_times": {"this_property": ["Our DFT code, r²SCAN single point with density of states (8 atoms, 405 k-points, 2,601-point k-mesh for the density of states, spin-polarised): 9 s on 16 vCPUs (AMD EPYC)."]}}